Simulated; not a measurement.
{"title": "Diffusion of Na through Zr, by vacancies", "series": ["Guests in Zr, on the host's site", "Na in elemental metals, on the host's site"], "method": "Plane-wave PAW DFT in our DFT code, in a neutral periodic cell of the ideal crystal, of fixed size, at 0 K, with no zero-point energy or spin–orbit coupling. The learned potential PET-MAD-S 1.6 proposed starting structures, and gives none of the values. r²SCAN relaxed them with quicker settings: a 2×2×2 k-mesh, a smearing of 0.2 eV, coarser grids, larger cores for a host's late metals, and plane waves that fade out around 390 eV. r²SCAN's energies are single points at those structures, on a 5×5×4 mesh (interpolated from a coarser one) with that cutoff at 390 eV and a search for lower electronic and magnetic states, and are extrapolated from a smearing of 0.1 eV to none. PBEsol, RPBE and optB86b-vdW gave single points on the coarse mesh, with spin only where r²SCAN has moments and with those structures stretched to each one's own lattice, and take r²SCAN's correction for the mesh.", "search": "The potential found 7 forms and tried 29 paths between them. r²SCAN then made 8 relaxations, screened the saddles that could matter by single points, and made 12 climbing-image elastic bands, from bent starts. No saddle's vibrations were calculated. The search allows one vacancy, within 5.8 Å of the guest, and at most one host atom on a wrong site, so it leaves out clusters of vacancies. This is diffusion through the perfect lattice, while in a real film grain boundaries are often much faster.", "definitions": "The migration barrier is the highest saddle of the lowest path found on which the guest can travel without end, over the defect's lowest form. The pair has to travel as a whole, so the vacancy must also get round the guest, or leave it and come back. A binding energy is positive where the two attract. The activation energies are the highest saddle over the lone guest on its site, with and without the cost of making the vacancy, and hold at low temperature while few guests are paired. But where a vacancy costs less than the binding energy, most guests on these sites are paired in equilibrium, so the one with equilibrium vacancies counts from the pair, and equals the migration barrier. Clusters aren't allowed for. A guest that prefers another sort of site has to pay that difference too. A removed host atom joins the host. A relaxation volume is by how much the defect would swell the crystal at a fixed shape (which the bulk modulus also assumes), and directions are on the conventional cell's three axes.", "known_errors": "Against measurements, the main method's activation energies were 7% off on average (0.23 eV, and at worst 32% too low, for Pt in Pt) for self-diffusion in 9 metals, and 6% off on average (0.22 eV, and at worst 17% too high, for Al in Zr) for 14 solutes in Ni, W, Ti and Zr. Differences between guests in one host were off by 0.28 eV, which is 74% of their mean size, and 10 of the 11 over 0.3 eV had the right sign. That misses our mark for the differences. The barrier wasn't checked apart from the other terms. In tests, a final mesh 1.6 times as dense moved 9 barriers by 0.01 eV on average (0.4% of their size, and 0.03 eV at most), and 21 vacancies' formation energies by 0.03 eV on average (1.4% of their size, and 0.13 eV at most). Cells of twice the size moved 14 barriers by 0.09 eV on average (3.0% of their size, and 0.39 eV at most), and 12 vacancies' formation energies by 0.07 eV on average (2.3% of their size, and 0.29 eV at most). VASP in our DFT code's place moved 7 barriers by 0.01 eV on average (0.3% of their size, and 0.02 eV at most), and 4 vacancies' formation energies by 0.01 eV on average (0.3% of their size, and 0.02 eV at most). The search can miss a lower path or form. Of 53 routes that a test searched again, twice as hard and with other potentials, 4 ended with a saddle or a resting form over 0.1 eV lower, and 2 with one that much higher, by up to 23% of the barrier. Binding energies are less sure in proportion. The denser mesh moved 7 of them by 0.03 eV on average (9% of their size, and 0.06 eV at most), and the larger cells moved 10 by 0.04 eV (10%, and 0.14 eV at most).", "host": {"name": "Zr", "structure": "hexagonal close-packed", "space_group": "P6_3/mmc (194)", "r²SCAN lattice constants, Å": [3.245, 3.245, 5.155], "r²SCAN bulk modulus, GPa": 95, "supercell": "96 sites, at least 12.98 Å from their images"}, "values": {"migration barrier, eV": {"r²SCAN": 0.77, "PBEsol": 0.63, "RPBE": 0.73, "optB86b-vdW": 0.65}, "vacancy's formation energy, eV": {"r²SCAN": 2.29, "PBEsol": 2.18, "RPBE": 2.05, "optB86b-vdW": 2.17}, "activation energy with equilibrium vacancies, eV": {"r²SCAN": 2.85, "PBEsol": 2.61, "RPBE": 2.58, "optB86b-vdW": 2.63}, "binding energy of the lowest pair, eV": {"r²SCAN": 0.21, "PBEsol": 0.2, "RPBE": 0.2, "optB86b-vdW": 0.19}, "activation energy at a fixed concentration of vacancies, eV": {"r²SCAN": 0.56, "PBEsol": 0.43, "RPBE": 0.53, "optB86b-vdW": 0.46}, "r²SCAN binding energy of a pair 5.59 Å apart, partly with the quicker settings, eV": -0.07, "the path's highest hop that moves the guest": {"in which": "the guest moves 2.73 Å", "its top over the lowest pair, eV": {"r²SCAN": 0.35, "PBEsol": 0.31, "RPBE": 0.33, "optB86b-vdW": 0.31}}, "directions": "That barrier is for travel within the (0 0 1) plane or any equivalent. A vacancy that goes further than 5.8 Å from the guest wasn't tried, and might open more directions at that barrier.", "migration barrier in all three dimensions (an upper bound), eV": {"r²SCAN": 0.86, "PBEsol": 0.74, "RPBE": 0.79, "optB86b-vdW": 0.75}, "agreement": "r²SCAN, PBEsol, RPBE and optB86b-vdW put the migration barrier from 0.63 to 0.77 eV, a spread of 18% of r²SCAN's value."}, "rates": {"about": "Each is log₁₀ of a rate in s⁻¹, as ν exp(−E/kT) with that functional's energy. ν is 1.9 THz, the frequency in a sine-shaped well of the limiting hop's r²SCAN height, length and mass. That leaves out the entropy and the number of equivalent hops, which can add two or more decades, and an error of 0.1 eV is 0.75 decades at 400 °C.", "one pair's passages over the highest saddle": {"100 °C": {"r²SCAN": 1.9, "PBEsol": 3.7, "RPBE": 2.4, "optB86b-vdW": 3.5}, "400 °C": {"r²SCAN": 6.5, "PBEsol": 7.5, "RPBE": 6.8, "optB86b-vdW": 7.4}, "800 °C": {"r²SCAN": 8.7, "PBEsol": 9.3, "RPBE": 8.8, "optB86b-vdW": 9.2}}, "one guest atom's, with equilibrium vacancies": {"100 °C": {"r²SCAN": -26.2, "PBEsol": -23.0, "RPBE": -22.6, "optB86b-vdW": -23.2}, "400 °C": {"r²SCAN": -9.1, "PBEsol": -7.3, "RPBE": -7.0, "optB86b-vdW": -7.4}, "800 °C": {"r²SCAN": -1.1, "PBEsol": 0.0, "RPBE": 0.2, "optB86b-vdW": -0.1}}}, "the lowest form, in r²SCAN": {"form": "The guest is on a site of Zr, 0.23 Å from its centre. Empty site: Zr (3.0 Å from the guest).", "guest's nearest atoms' distances, Å": {"Zr": [3.15, 3.15, 3.2, 3.2, 3.28, 3.31, 3.31, 3.35, 3.35, 3.36, 3.36]}, "guest's moment, μB": 0.0, "relaxation volume, Å³": -7.7, "atoms around the guest (x y z from it, Å)": "Zr -1.77 -0.95 2.43; Zr -0.06 2.01 2.43; Zr 1.52 -2.81 -0.21; Zr 3.19 0.09 -0.21; Zr 1.59 -0.92 -2.72; Zr -1.72 -2.82 -0.22; Zr 1.58 2.90 -0.22; Zr -1.73 2.86 -0.18; Zr -3.35 0.07 -0.19; Zr -1.72 -0.90 -2.75; Zr -0.08 1.94 -2.75"}, "the highest saddle, in r²SCAN": {"on a hop in which": "an atom of Zr moves 3.35 Å", "that atom's nearest atoms' distances, Å": {"Zr": [2.75, 2.86, 3.21, 3.23, 3.29, 3.47, 3.49], "Na": [3.05]}, "guest's nearest atoms' distances, Å": {"Zr": [3.05, 3.17, 3.22, 3.22, 3.23, 3.24, 3.24, 3.24, 3.26, 3.33, 3.34]}, "guest's moment, μB": 0.0, "relaxation volume, Å³": -11.3, "atoms around the guest (x y z from it, Å)": "Zr 1.23 0.68 2.71; Zr -1.59 -0.93 -2.58; Zr -1.52 2.84 0.01; Zr 1.70 -2.73 0.01; Zr 0.11 1.98 -2.56; Zr 1.77 -0.90 -2.55; Zr -3.24 0.06 -0.02; Zr -1.56 -2.84 -0.03; Zr -1.62 -0.95 2.66; Zr 1.76 2.83 0.01; Zr 3.34 0.10 0.02"}, "path": {"about": "Energies here are r²SCAN's with the quicker settings, over form A, which is the lowest with the final ones. These hops can be repeated without end, and each round advances the guest by 1.62 Å along [1 0 0] on average.", "forms": {"A": {"energy, eV": 0.0, "form": "The guest is on a site of Zr, 0.23 Å from its centre. Empty site: Zr (3.0 Å from the guest)."}}, "hops": [{"from": "A", "to": "A", "in which": "an atom of Zr moves 3.35 Å", "top, eV": 0.73}, {"from": "A", "to": "A", "in which": "the guest moves 2.73 Å", "top, eV": 0.34}]}, "run_times": ["r²SCAN relaxation of the perfect supercell, in our DFT code (96 atoms): 91 s on 16 vCPUs (AMD EPYC).", "r²SCAN single points at the full cutoff, on the fine mesh with a search for lower electronic states, and on the coarse mesh, in our DFT code, 2 runs (95 to 96 atoms): 557 to 639 s each on 16 vCPUs (AMD EPYC).", "single points in PBEsol, RPBE, optB86b-vdW, in our DFT code, 2 runs (95 to 96 atoms): 147 to 154 s each on 8 vCPUs (AMD EPYC).", "relaxations of a reference crystal or molecule in each functional, in our DFT code, 4 runs (2 atoms): 6 to 18 s each on 8 vCPUs (AMD EPYC).", "a search for forms and paths with the learned potential PET-MAD-S 1.6, which only proposes structures (95 atoms): 175 s on 8 vCPUs (AMD EPYC).", "a stretch of the search for the lowest path, which is many r²SCAN relaxations and elastic bands, in our DFT code (95 atoms): 239 s on one H100.", "r²SCAN single points at the full cutoff, on the fine mesh with a search for lower electronic states, and on the coarse mesh, in our DFT code, 7 runs (95 to 96 atoms): 39 to 50 s each on one H100.", "single points in PBEsol, RPBE, optB86b-vdW, in our DFT code, 2 runs (95 to 96 atoms): 11 to 63 s each on one H100.", "a search for single sites' forms with the learned potential PET-MAD-S 1.6, which only proposes structures, 2 runs (95 to 96 atoms): 52 to 129 s each on 4 vCPUs (AMD EPYC).", "r²SCAN relaxations of one site, in our DFT code, 2 runs (95 to 96 atoms): 86 to 133 s each on 8 vCPUs (AMD EPYC, Intel Xeon 6975P-C)."]}